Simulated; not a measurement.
{"formula": "Sc3GeN", "space_group": "P4/mbm", "property": "Bader charges", "method": {"name": "r²SCAN, with Bader's analysis of the density", "program": "our DFT code", "known_error": "In our tests on over 100 crystals, our DFT code's and VASP's mean charges of an element differed by 0.01 e in the median, and by about 0.3 e at most, in perchlorates, where our DFT code's match a calculation with all the electrons."}, "notes": ["Sites are numbered by element in the order of the structure's list, and are given only where an element's atoms differ by 0.05 e or more.", "A Bader charge is not an oxidation state: in a salt it's usually smaller, and in an alloy it also counts how the atoms share the space.", "Our own script averages the atoms' charges, and gives any maximum of the density on a bond between two like atoms of a non-metal or metalloid to those atoms.", "Electrons between the atoms, as in an electride, count as an atom's unless the density has a maximum there."], "caution": "The crystal's structure or ground state is in some doubt; see the notes after the results.", "structure": {"cell": {"a": 6.095, "c": 4.446}, "sites": [["Sc", "2a", 0, 0, 0], ["Sc", "4h", 0.2026, 0.7026, 0.5], ["Ge", "2d", 0, 0.5, 0], ["N", "2b", 0, 0, 0.5]], "relaxed_in": "r²SCAN", "starting_structure": "a calculated one, made by putting other elements into a structure from the Materials Project or the Crystallography Open Database and relaxing it with the learned potential PET-OMat"}, "values": {"mean_charges_e": {"Sc": 1.48, "Ge": -2.39, "N": -2.06}, "charges_of_unlike_sites_e": {"Sc1": 1.52, "Sc2": 1.46}, "mean_basin_volumes_Å3": {"Sc": 11.5, "Ge": 33.7, "N": 14.3}}, "ground_state": {"method": "r²SCAN", "program": "our DFT code", "energy_above_hull_meV_per_atom": 72, "magnetic_order": "ferromagnetic"}, "notes_on_the_results": {"notes": ["The remaining notes are on the crystal's structure and ground state.", "DFT often gives a metal weak moments that the real one lacks, so this one's may not be real."]}, "run_times": {"this_property": ["Our DFT code, r²SCAN single point with Bader charges (10 atoms, 504 k-points, spin-polarised): 69 s on 4 vCPUs (Intel Xeon)."]}}